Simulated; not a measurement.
{"formula": "CuZnCoF6", "space_group": "C2/c", "property": "dielectric response", "method": {"name": "r²SCAN+U (U = 2.3 eV on Co) finite displacements for the vibrations and the Born charges, by forces and Berry phases, and HSE06 perturbation theory for the electronic permittivity, at 0 K, in its magnetic order", "program": "dft", "known_error": "In our tests of this method on magnetic insulators in which HSE06 gave a value, most of them with a U, the electronic permittivity was typically 5% from the measured one (12 crystals, whose mean errors reached 10%), and the static one typically 7% (15, many measured at room temperature, whose mean errors reached 21%)."}, "notes": ["Perturbation theory here doesn't take r²SCAN with spin, so the electronic permittivity is HSE06's, on the same structure.", "The indices and the reflectance, at normal incidence, hold well below the gap and above the vibrations, and the polarisability is by Clausius and Mossotti's relation. A single permittivity is a mean over directions, and the single index and the reflectance follow from the mean electronic permittivity. The principal indices are listed lowest first, and the birefringence is their spread.", "Tensors have x along a and y in the plane of a and b, and a Born tensor is that of the atom at its site's listed position, with a row for each direction of the field. An element's sites are numbered in the structure's order.", "The listed frequencies are harmonic, at Γ and transverse, with each degenerate set given once. Stability away from Γ wasn't calculated.", "The remaining notes are on the crystal's structure and ground state.", "r²SCAN+U can choose the wrong magnetic order, or give one to a crystal that really has none."], "caution": "Some of these results are doubtful; see the notes after them.", "values": {"static_permittivity": 6.54, "electronic_permittivity": 2.45, "ionic_permittivity": 4.09, "refractive_index": 1.56, "principal_refractive_indices": [1.542, 1.566, 1.586], "birefringence": 0.044, "reflectance_below_the_gap": 0.048, "electronic_polarisability_Å3_per_formula_unit": 7.97, "static_permittivity_tensor": [[5.87, 0, 0.55], [0, 6.8, 0], [0.55, 0, 6.94]], "electronic_permittivity_tensor": [[2.51, 0, 0.02], [0, 2.45, 0], [0.02, 0, 2.38]], "born_charges_e": [{"site": "Cu", "mean": 2.21, "tensor": [[2.26, -0.25, 0.06], [-0.18, 2.09, 0], [0.11, 0.17, 2.29]]}, {"site": "Zn", "mean": 2.28, "tensor": [[2.37, 0, -0.02], [0, 2.44, 0], [0.06, 0, 2.04]]}, {"site": "Co", "mean": 2.2, "tensor": [[2.32, 0, 0.09], [0, 2.26, 0], [0.04, 0, 2.02]]}, {"site": "F1", "mean": -1.11, "tensor": [[-1.1, -0.14, 0.31], [-0.07, -1.13, 0.36], [0.3, 0.49, -1.09]]}, {"site": "F2", "mean": -1.12, "tensor": [[-1.22, -0.02, -0.5], [-0.02, -1.05, -0.07], [-0.55, -0.04, -1.09]]}, {"site": "F3", "mean": -1.12, "tensor": [[-1.16, 0.09, 0.13], [0.1, -1.21, 0.35], [0.14, 0.3, -0.99]]}], "infrared_active_frequencies_cm-1": [106, 118, 127, 147, 154, 169, 171, 192, 200, 224, 224, 235, 243, 249, 257, 289, 295, 317, 331, 364, 377, 398, 419, 420, 449, 460, 498], "permittivity_that_each_adds": [0.16, 0.2, 0.01, 0.26, 0.11, 0.44, 0.03, 0.03, 0.73, 0.23, 0.0, 0.1, 0.0, 0.0, 0.01, 0.12, 0.03, 0.21, 0.13, 0.02, 0.37, 0.43, 0.01, 0.43, 0.0, 0.0, 0.02], "other_optical_frequencies_cm-1": [81, 86, 99, 136, 167, 178, 205, 211, 222, 230, 238, 260, 261, 275, 292, 298, 313, 325, 379, 388, 408, 439, 492, 496], "highest_polar_longitudinal_frequency_cm-1": 542}, "structure": {"cell": {"a": 5.088, "b": 9.118, "c": 8.843, "beta": 91.4}, "sites": [["Cu", "4a", 0, 0, 0], ["Zn", "4e", 0, 0.3217, 0.25], ["Co", "4e", 0, 0.653, 0.25], ["F", "8f", 0.1622, 0.1492, 0.3767], ["F", "8f", 0.1791, 0.4908, 0.3724], ["F", "8f", 0.1809, 0.1849, 0.8648]], "relaxed_in": "r²SCAN+U (U = 2.3 eV on Co)", "starting_structure": "a calculated one from the Alexandria database"}, "ground_state": {"method": "r²SCAN+U", "program": "dft", "energy_above_hull_meV_per_atom": 49, "magnetic_order": "antiferromagnetic", "kind_of_order_is_decided_in_this_method": false}, "notes_on_the_results": {"notes": ["Of the 4.09 that the ions add to the mean permittivity, 0.73 comes from the vibration at 200 cm⁻¹ (kinetic energy 62% F and 32% Zn), 0.44 from that at 169 cm⁻¹ (56% F and 39% Cu) and 0.43 from that at 398 cm⁻¹ (77% F and 15% Cu). The lowest vibration that adds 0.1 or more is at 106 cm⁻¹ (51% Zn, 38% Co and 10% F), and adds 0.16. The polar vibrations' mean frequency, weighted by what each adds and taken over inverse squares, is 201 cm⁻¹.", "The lowest optical vibration's kinetic energy is 52% Zn, 36% Co and 13% F, and the highest one's 85% F and 15% Cu.", "Where the gap without exact exchange is narrow or closed, as it is here, HSE06's electronic permittivity can be far off.", "Whether it has a gap depends on its magnetic state, since it is a metal in at least one other that was tried.", "The structure's symmetry forbids piezoelectricity.", "For comparison, the crystal was relaxed again and calculated wholly in PBEsol, with a U of 3.32 eV on Co and 7 eV on Cu. Its volume there is the same. Its gap on the k-mesh is then 1.73 eV. That gives a mean electronic permittivity of 2.90 and a static one of 7.31, with the lowest vibration at 83 cm⁻¹. That relaxation, and any run in PBEsol with phonons or Berry phases, count in this record's times, but not in its values.", "The remaining notes are on the crystal's structure and ground state.", "The crystal's relaxation began in space group P-31c with 18 atoms in the primitive cell, and didn't keep that symmetry.", "The magnetic order is undecided, since the lowest states are too close to rank with confidence.", "The crystal has moments on Cu, which has no U, and in our tests on such compounds the gap in r²SCAN+U was typically a third of HSE06's."]}, "run_times": {"this_property": ["r²SCAN+U finite-difference Γ-point phonons with their ground state (36 atoms, 54 k-points, spin-polarised): 21 min on 16 vCPUs (AMD EPYC).", "r²SCAN+U single point with Berry-phase polarisation, 28 runs (36 atoms, 160 k-points, spin-polarised): 31 s to 4.0 min each on 16 vCPUs, summing to 67 min.", "HSE06 single point (36 atoms, 24 k-points, spin-polarised): 19 min on 16 vCPUs (AMD EPYC).", "HSE06 DFPT permittivity and Born charges with their ground state (36 atoms, 24 k-points, further k-points of its own for the field's response, spin-polarised): 21 min on 32 vCPUs (AMD EPYC).", "PBEsol+U single point, 2 runs (36 atoms, 24 k-points, spin-polarised): 27 to 32 s each on 4 vCPUs (AMD EPYC).", "PBEsol+U single point (36 atoms, 90 k-points, spin-polarised): 34 s on 16 vCPUs (AMD EPYC).", "PBEsol+U search for the lowest filling of the orbitals (36 atoms, 12 k-points, spin-polarised, light settings): 59 s on 16 vCPUs (AMD EPYC).", "PBEsol+U relaxation (36 atoms, 24 k-points, spin-polarised, 5 steps): 20 s on 16 vCPUs (AMD EPYC).", "PBEsol+U single point with band energies, 2 runs (36 atoms, 90 k-points, spin-polarised): 23 s (bands at 5 k-points) and 75 s (bands at 47 k-points) on 16 vCPUs (AMD EPYC).", "PBEsol+U DFPT Γ-point phonons, permittivity and Born charges with their ground state (36 atoms, 45 k-points, further k-points of its own for the field's response, spin-polarised): 10 min on 16 vCPUs (AMD EPYC).", "Together these used 43 vCPU-hours."]}}